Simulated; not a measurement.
{"formula": "WB2", "space_group": "P6_3/mmc", "property": "surface energy and work function", "of": {"face": "(1 0 -1 0)", "termination": "WB2, with WB2 at 0.84 Å beneath it as cut"}, "method": {"name": "r²SCAN on a slab", "program": "dft", "known_error": "In our r²SCAN tests, work functions were 0.2 eV too low on average and up to 0.7 (37 faces of 16 crystals), and five elements' mean surface energies within 21% of measurement; compounds' are untested."}, "notes": ["The surface stress is rough: in our test on one face of a metal, it went from 0.8 to 1.9 N/m with the mesh and the thickness.", "The cut breaks 17.7 W–B (2.34 Å), 17.7 W–W (2.92 Å) and 8.9 B–B (1.80 Å) bonds per nm², for the two new faces together.", "The slab is bare and stoichiometric. A learned potential (PET-OMat) chose its cut and starting positions, from which r²SCAN relaxed it. A reconstruction may have been missed, and no other thickness was tried.", "The values leave out spin–orbit coupling.", "The remaining notes are on the crystal's structure and ground state.", "A crystal with this formula and space group has been made, but this one began from another, predicted structure, and needn't have the same arrangement of atoms."], "structure": {"cell": {"a": 2.924, "c": 7.721}, "sites": [["W", "2c", "1/3", "2/3", 0.25], ["B", "4f", "1/3", "2/3", 0.5406]], "relaxed_in": "r²SCAN", "starting_structure": "a calculated one from the Open Quantum Materials Database", "slab": {"atoms": 30, "thickness_A": 12.7, "surface_cell": {"a": 2.92, "b": 7.72, "gamma": 90.0}}}, "values": {"surface_energy_J_per_m2": 3.32, "work_function_eV": 4.35, "tensile_surface_stress_averaged_over_directions_N_per_m": -3.4, "outer_atoms_move_out_from_slab_middle_A": {"W": -0.22, "B": -0.23}}, "ground_state": {"method": "r²SCAN", "program": "dft", "energy_above_hull_meV_per_atom": 0, "magnetic_order": "none"}, "notes_on_the_results": {"notes": ["The remaining notes are on the crystal's structure and ground state.", "Another structure of this formula, a measured one (COD 1510852) in space group P6_3/mmc too but with its atoms arranged differently, lies 34 meV per atom above the crystal."]}, "run_times": {"this_property": ["The learned potential PET-OMat, first guess at the structure, which DFT may not use (6 atoms): 8 s on 4 vCPUs (AMD EPYC).", "The learned potential PET-OMat, screening and relaxations of candidate slabs, 3 runs (at most 112 atoms): from 27 s (1 face) to 3.2 min (14 faces) on 16 vCPUs, summing to 6.7 min.", "r²SCAN relaxation in a fixed cell, 3 runs (cell with vacuum): from 10 s (12 atoms, 169 k-points, 5 steps) to 41 s (30 atoms, 65 k-points, 7 steps) on 16 vCPUs (Intel Xeon), summing to 71 s.", "r²SCAN single point, 2 runs (30 atoms, 133 k-points, cell with vacuum): 27 to 34 s each on 16 vCPUs (Intel Xeon).", "r²SCAN single point, 4 runs: from 10 s (6 atoms, 3,249 k-points) to 77 s (6 atoms, 3,591 k-points) on 4 vCPUs (Intel Xeon), summing to 2.4 min.", "Together these used 2.5 vCPU-hours.", "These runs were for 3 cuts of its faces together."]}}